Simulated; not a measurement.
{"material": "amorphous Fe₆₈Co₂₂B₁₀", "nominal_atomic_percent": {"B": 10.0, "Co": 22.0, "Fe": 68.0}, "how_its_cells_were_made": "The learned potential PET-OMat-S 1.0 cooled 4 melts of about 100 atoms (starting temperature 2600 to 3000 K) at 73 to 220 K/ps, with its pressure corrected to DFT's, to 45% of their starting temperature, and then to 300 K in a few ps. VASP, in r²SCAN at one k-point, with collinear spin from a ferromagnetic start, then relaxed each glass's atoms and volume at 0 K. So fast a quench leaves more disorder than a real glass has, and the composition may really crystallise or unmix.", "cell": "Number 4 of 4. One cell's values scatter about the glass's.", "atoms_in_the_cell": {"B": 10, "Co": 22, "Fe": 68}, "structure": {"method": "A learned potential's quench, relaxed in r²SCAN by VASP.", "cubic_cell_side_angstrom": 10.366, "positions_angstrom": {"B": [[6.37, 8.35, 9.81], [9.48, 2.47, 1.12], [7.78, 8.56, 4.99], [2.33, 6.48, 3.03], [1.52, 7.23, 0.08], [1.17, 10.28, 9.09], [3.57, 2.26, 9.94], [3.85, 9.5, 1.01], [7.2, 4.38, 10.19], [8.62, 5.42, 6.18]], "Co": [[3.15, 1.84, 3.19], [9.81, 6.98, 7.33], [6.58, 7.64, 3.63], [3.03, 3.35, 1.25], [0.61, 5.68, 3.62], [5.37, 4.76, 8.77], [5.69, 7.18, 7.89], [4.04, 5.55, 7.09], [6.48, 5.63, 1.79], [5.04, 1.37, 4.68], [0.27, 5.07, 5.86], [8.64, 5.74, 0.39], [0.78, 3.09, 4.2], [4.23, 1.21, 1.16], [8.9, 1.27, 5.57], [7.77, 9.47, 6.83], [7.91, 10.25, 1.8], [0.82, 1.91, 2.18], [9.67, 9.38, 5.32], [1.73, 6.14, 7.4], [3.05, 7.53, 1.51], [0.22, 1.67, 8.49]], "Fe": [[4.31, 5.45, 0.72], [9.99, 8.38, 10.01], [8.6, 6.11, 2.7], [8.66, 3.36, 6.79], [0.52, 2.33, 6.31], [4.45, 5.9, 3.11], [0.99, 3.28, 10.35], [8.84, 8.62, 3.18], [7.86, 9.89, 9.61], [4.65, 2.98, 7.1], [6.32, 6.35, 10.0], [0.16, 7.13, 1.69], [2.58, 4.28, 3.42], [5.09, 3.57, 2.73], [8.15, 5.32, 8.3], [5.31, 1.47, 8.99], [7.28, 0.08, 4.26], [5.04, 9.86, 2.99], [0.11, 9.95, 2.06], [4.53, 4.15, 5.01], [6.9, 3.11, 8.48], [0.26, 5.92, 9.51], [5.6, 9.16, 5.55], [3.06, 6.47, 9.26], [5.78, 10.07, 0.41], [8.35, 1.28, 8.14], [7.49, 1.81, 0.27], [2.54, 10.02, 2.55], [1.28, 8.22, 5.97], [3.16, 10.02, 4.88], [1.93, 1.11, 0.35], [1.88, 5.39, 1.16], [10.16, 4.21, 2.01], [5.46, 3.32, 0.39], [0.88, 0.55, 4.4], [6.96, 2.74, 4.52], [2.64, 6.21, 5.11], [9.85, 0.7, 0.05], [3.75, 8.02, 3.9], [5.13, 6.64, 5.4], [6.53, 1.27, 6.57], [0.5, 4.06, 8.05], [3.0, 4.16, 9.06], [1.56, 8.28, 8.47], [8.02, 7.72, 8.7], [7.38, 7.04, 6.28], [6.78, 5.21, 4.12], [9.0, 4.11, 4.35], [2.51, 2.05, 8.09], [1.18, 8.28, 3.6], [4.2, 0.49, 6.88], [6.28, 1.54, 2.42], [7.87, 7.97, 0.99], [8.98, 1.7, 3.11], [9.87, 9.67, 7.88], [3.4, 10.3, 9.13], [5.44, 7.87, 1.53], [9.08, 3.43, 9.68], [1.81, 9.18, 0.41], [9.32, 6.9, 4.83], [1.71, 0.03, 6.92], [3.63, 8.23, 6.99], [2.38, 4.05, 6.42], [7.73, 3.64, 2.01], [4.31, 8.25, 9.75], [5.79, 9.56, 8.15], [6.47, 4.71, 6.51], [2.79, 1.97, 5.49]]}}, "density": {"method": "The volume that VASP's r²SCAN gave after the learned potential's quench.", "known_error": "Against 31 measured amorphous metals it was 3% high on average, and its root-mean-square error in a change was 9%.", "g_per_cm3": 7.76}}